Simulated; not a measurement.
{"formula": "YRuRh2B", "space_group": "P4/mmm", "property": "electric field gradients and quadrupole couplings", "method": {"name": "r²SCAN", "program": "dft", "known_error": "In our tests on 74 crystals, 83 quadrupole couplings of various elements lay typically 10% from the measured ones, and within 25% four times in five, though small ones can be far off."}, "notes": ["The gradients are for atoms at rest. Vzz is the tensor's principal value of largest size. A coupling is the size of eQVzz/h, for the isotope's tabulated quadrupole moment Q (Stone, IAEA, INDC(NDS)-0833, 2021)."], "caution": "Some of these results are doubtful; see the notes after them.", "values": {"sites": {"Y": {"Vzz_1e21_V_per_m2": 0.54, "asymmetry": 0.0}, "Ru": {"Vzz_1e21_V_per_m2": -9.08, "asymmetry": 0.0, "isotope": "101Ru", "quadrupole_coupling_size_MHz": 101, "highest_NQR_line_MHz": 30.3}, "Rh": {"Vzz_1e21_V_per_m2": 5.04, "asymmetry": 0.73}, "B": {"Vzz_1e21_V_per_m2": -0.21, "asymmetry": 0.0, "Vzz_axis": "along c (towards a neighbouring Ru)", "isotope": "11B", "quadrupole_coupling_size_MHz": 0.203, "highest_NQR_line_MHz": 0.101}}}, "structure": {"cell": {"a": 4.159, "c": 4.205}, "sites": [["Y", "1a", 0, 0, 0], ["Ru", "1c", 0.5, 0.5, 0], ["Rh", "2e", 0, 0.5, 0.5], ["B", "1d", 0.5, 0.5, 0.5]], "relaxed_in": "r²SCAN", "starting_structure": "a calculated one from the Alexandria database"}, "ground_state": {"method": "r²SCAN", "program": "dft", "energy_above_hull_meV_per_atom": 46, "magnetic_order": "none"}, "notes_on_the_results": {"notes": ["By Löwdin's projections, B's p orbital along the axis of Vzz holds 0.89 electrons, and the two across it 0.87 each on average. These counts move charge from anions to cations, so they compare only between sites with like neighbours, and to about 0.03 electron. In our tests an imbalance of under 0.2 electron followed the gradient poorly.", "At Y, Ru and Rh, a coarser mesh of k-points may change the gradient by up to a quarter, or by 0.04 × 10²¹ V/m² where it is small."]}, "run_times": {"this_property": ["r²SCAN single point with electric field gradients, 2 runs (5 atoms): 25 s (2,420 k-points) and 41 s (5,200 k-points) on 4 vCPUs (Intel Xeon).", "r²SCAN single point (5 atoms, 1,152 k-points): 15 s on 4 vCPUs (Intel Xeon).", "Together these used 5.4 vCPU-minutes."]}}